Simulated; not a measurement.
{"property": "migration barrier of a dopant or an impurity", "host": "CoSi2", "host_structure": "fluorite-type", "guest": "H", "defect": "interstitial H", "definition": "The highest point of the lowest path that was found on which the guest can travel without end in at least one direction, counted from the defect's lowest form (a form is a relaxed local minimum). As for diffusion in equilibrium, the path needn't pass through that form, though a guest that starts there has to get out of it first. The guest may take a host atom's site while that atom stays beside it (within 3.3 Å for the lowest form, unless the path has a lower one, and about 4.7 Å on the way). It leaves out the energy to form the defect, and any trapping at others.", "method": "Plane-wave PAW DFT in our DFT code, on the host's r²SCAN lattice, with the supercell fixed and all atoms free. Forms were relaxed from many starts and joined by climbing-image elastic bands, in r²SCAN at 420 eV, in 96 sites with 2×2×2 k-points. In all it took 10 relaxations and 11 bands in r²SCAN. r²SCAN's barrier is from single points on the deciding structures, at 520 eV with 5×5×5 k-points. It has no spin polarisation. There is no zero-point, thermal, spin–orbit or added dispersion term.", "known_errors": "r²SCAN missed 13 measured barriers of H, C, N and O in elemental metals by 0.18 eV on average (at worst 0.60 too high). No compound was checked. The search can miss a lower form or path. A second one, with other random starts and twice the effort, moved 3 of 97 barriers by over 0.1 eV. VASP, on the same structures, came within 0.02 eV of 18 r²SCAN barriers of closed-shell defects in hosts with a gap, on average, and 0.11 at worst.", "migration_barrier_eV": {"r2SCAN": 0.2}, "r2SCAN_barrier_is_for_travel": "in all three dimensions", "directions": {"about": "These are r²SCAN's as relaxed, and those by extent count from form A. Directions and planes are in the conventional cell, and stand for their equivalents, which together may span more dimensions than one path does. All but the lowest had a lighter search, and so are upper bounds.", "r2SCAN_barriers_by_extent_of_travel_eV": {"in all three dimensions": 0.2}}, "path": {"about": "Structures and energies here are r²SCAN's as relaxed, before the final single points, and energies count from form A. A letter stands for all of a form's copies by symmetry, and a hop may be taken either way. Up to five of the lowest forms are listed, with those on the path. Other atoms than those named may lie well off their sites.", "forms": {"A": {"r2SCAN_energy_eV": 0.0, "is": "H between the sites. Nearest to the guest are 1 Co at 1.45 Å and 4 Si at 1.99 to 2.00 Å."}}, "hops": [{"hop": 1, "between": ["A", "A"], "largest_moves": "H by 1.5 Å", "r2SCAN_energies_along_it_eV": [0.0, 0.1, 0.2, 0.2, 0.16, 0.05, 0.0], "is_the_highest": true}, {"hop": 2, "between": ["A", "A"], "largest_moves": "H by 2.2 Å", "r2SCAN_energies_along_it_eV": [0.0, 0.05, 0.16, 0.2, 0.2, 0.12, 0.0]}], "a_sequence_of_hops_that_repeats": [1, 2], "at_the_highest_saddle": "Nearest to the guest are 1 Co at 1.61 Å, 2 Si at 1.64 Å and 1 Co at 1.96 Å."}, "r2SCAN_as_relaxed_by_sites_in_the_supercell_eV": {"96": 0.2}, "structures": {"about": "The cells are the host's r²SCAN ones. The atoms are those within 4.5 Å of the guest, in Å from it, as r²SCAN relaxed them. The saddle needn't lie beside the lowest form.", "space_group": "Fm-3m (225)", "conventional_cell_ang": [[5.315, 0.0, 0.0], [0.0, 5.315, 0.0], [0.0, 0.0, 5.315]], "supercell_ang": [[0.0, -10.63, 0.0], [-10.63, 0.0, 0.0], [0.0, 0.0, -10.63]], "lowest_form": ["H 0.00 0.00 0.00", "Co 0.00 1.45 0.00", "Si -1.40 0.22 1.40", "Si 1.40 0.22 1.40", "Si -1.40 0.22 -1.40", "Si 1.40 0.22 -1.40", "Co 0.00 -1.09 2.67", "Co -2.67 -1.09 0.00", "Co 2.68 -1.09 0.00", "Co 0.00 -1.09 -2.68", "Si -1.33 -2.41 1.33", "Si 1.33 -2.41 1.33", "Si -1.33 -2.41 -1.33", "Si 1.33 -2.41 -1.33", "Si -1.32 2.87 1.32", "Si 1.32 2.87 1.32", "Si -1.32 2.87 -1.32", "Si 1.32 2.87 -1.32", "Co 0.00 -3.73 0.00", "Co -2.68 1.58 2.67", "Co 2.68 1.58 2.67", "Co -2.67 1.58 -2.68", "Co 2.68 1.58 -2.68", "Si -1.33 0.24 4.00", "Si 1.33 0.24 4.00", "Si -4.00 0.24 1.33", "Si 4.00 0.24 1.33", "Si -4.00 0.24 -1.33", "Si 4.00 0.24 -1.33", "Si -1.33 0.24 -4.00", "Si 1.33 0.24 -4.00"], "highest_saddle": ["H 0.00 0.00 0.00", "Co 0.00 1.29 -0.95", "Si 1.61 0.06 0.33", "Si -1.61 0.06 0.33", "Co 0.00 -1.20 1.55", "Si 1.36 0.05 -2.37", "Si -1.36 0.05 -2.37", "Si 1.34 -2.58 0.28", "Si -1.34 -2.58 0.28", "Si 1.34 2.72 0.31", "Si -1.34 2.72 0.31", "Co 2.72 -1.27 -1.05", "Co -2.72 -1.27 -1.05", "Si 1.33 0.09 2.94", "Si -1.33 0.09 2.94", "Co 2.72 1.43 1.65", "Co -2.72 1.43 1.65", "Si 1.34 -2.58 -2.36", "Si -1.34 -2.58 -2.36", "Si 1.31 2.69 -2.33", "Si -1.31 2.69 -2.33", "Co 0.00 -1.26 -3.68", "Co 0.00 -3.91 -1.04", "Si 4.06 0.08 0.30", "Si -4.06 0.08 0.30", "Si 1.31 -2.56 2.92", "Si -1.31 -2.56 2.92", "Si 1.34 2.73 2.96", "Si -1.34 2.73 2.96", "Co 0.00 4.05 1.63"]}, "warnings_in_any_run_including_those_set_aside": {"cutoff_below_recommended": "The cutoff of 420 eV is below the recommended 500 eV."}, "run_times": ["a stretch of the search, which is many r²SCAN relaxations and elastic bands, in our DFT code (97 atoms): 5,732 s on 16 vCPUs (AMD EPYC).", "r²SCAN single point, at the higher cutoff and on the finer mesh, in our DFT code, 2 runs (97 atoms): 226 to 326 s each on 16 vCPUs (AMD EPYC)."]}